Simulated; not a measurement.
{"what": "The least recoil energy that knocks Ru off a surface, as in sputtering and in the ion step of plasma atomic layer etching", "surface": "bare Ru(10-10), then modified (added O: 4 in the cell, or 4.4 per nm²)", "kick": "It's given to the Ru atom, along the outward normal.", "series": "Other records change the material, its ending, the modifier, its coverage, the kicked atoms or the angle.", "method": "Born–Oppenheimer molecular dynamics in plane-wave PAW DFT, with r²SCAN in VASP, a cutoff of 400 eV and no dipole correction. It has a shifted 2×2 mesh, Gaussian smearing of 0.2 eV, whose free energy it follows, and the PAW files O and Ru.", "search": "The kicked atoms are given one common velocity, and the rest start still, at 0 K. Velocity Verlet moves them on VASP's forces, with no thermostat and a time step that keeps each move under about 0.1 Å. As bonds stretch, the electrons are solved again from spin-polarised starts, and a lower state is taken. A trial near the threshold then goes back to about where that state became the lower. The energy that it still gains is added to the outward motion of the kicked atoms and their ligands. A trial ends once the leading atom has turned back, or has come clear, with whatever it carries, by 2.5 Å more than the covalent radii's sum and at least 4 Å, or by 0.8 Å less once it's over the whole slab and pulled by under 0.2 eV/Å. One that does neither in 1.6 ps or 700 steps, or that nears the slab's next image, counts as not leaving. One that is clear counts as leaving if it has energy to spare. That is its kinetic energy along the normal, less the binding that remains and the numerical drift of the total energy, of which a hot molecule, or one with atoms that weren't kicked, is charged only its rise's share. The binding comes from the slab and the fragment calculated apart, each neutral and as it stands. Kicks are tried until one that takes it off and one that doesn't lie within 6%. That assumes that a stronger kick never does less, which can fail where the atom runs into others or can take them with it. Where that seemed likely, a weaker kick was tried too.", "limits": "This is one site and one direction, and counts only the first flight. What leaves is taken to be neutral, and the electrons stay in their lowest state that was found. Their total spin is free to change, which a real flight may be too quick for, and would then cost more. There are no vibrations, which would spread the threshold, and no spin–orbit coupling, which would lower it for a heavy open-shell atom. It isn't the ion energy at which sputtering begins, since an ion passes on only part of its energy, and that has to be turned outwards.", "check_against_measurements": "Three thresholds in r²SCAN were checked against electron-beam damage. A threshold's largest part is the energy to free an atom, which was checked by 24 elements' cohesive energies, without zero-point or spin–orbit terms. In r²SCAN those are a mean of 0.36 eV (6%) off, and the differences between elements 0.51 eV (25%), of which 94% have the right sign. The three thresholds meet the marks that were set beforehand, but those differences miss theirs, of 20%, so a comparison between elemental solids is rough. Ru's own cohesive energy is 6.36 eV, 5.7% under the measured one (Kittel, 2005). Its bonds to other elements weren't checked.", "slab": "Ru₆₄O₄, over 92 Å². The slab was cut from the bulk crystal, with 8 atomic layers. The lowest 2 are held at the bulk's places. The modified layer is the lowest, in r²SCAN+rVV10 in our DFT code, of those that learned potentials proposed after 9,060 trial structures. A plasma leaves a layer that is less ordered, and often thicker. Its lattice is r²SCAN+rVV10's, from our DFT code. Its free atoms were relaxed in r²SCAN in VASP, to a largest force of 0.04 eV/Å.", "threshold_in_r²SCAN": {"eV": 8.54, "between_eV": [8.314, 8.771], "found": "as the middle of those two kicks, to within 2.7%", "the_Ru_leaves_just_above_it_as": "Ru", "ratio_to_the_frozen_removal_energy": 1.05}, "the_kicked_atoms": {"about": "In r²SCAN, before the kick. Bonds are judged by distance, up to 1.25 times the covalent radii's sum, but none is counted between a compound's cations, and only one for an H on a non-metal. Bader's charges scatter by about 0.1 e between like atoms.", "kicked_mass_Da": 101.1, "depth_of_the_Ru_under_the_highest_atom_Å": 0.96, "bonds_to_the_rest_Å": {"Ru–Ru": [2.48, 2.53, 2.58, 2.64, 2.67, 2.68, 2.77, 2.92], "Ru–O": [2.0]}, "in_the_way": "Going straight, a kicked Ru would pass 1.75 Å from O 41. They're 2.00 Å apart at rest, and their covalent radii sum to 2.12. So it probably has to squeeze past, and the threshold may not be a measure of its bonds alone.", "Bader_charges_e": {"the_kicked_Ru": 0.26, "mean_of_the_atoms_that_hold_it": {"O": -0.84, "Ru": 0.13}}}, "frozen_removal_energy": {"about": "The energy to take the kicked atoms far away with every atom frozen, theirs and the slab's, as single points on the r²SCAN structure. The slab and the free atoms are each neutral, and each the lowest that a few starting spins led to. The other methods start from r²SCAN's electronic states, and only rVV10 has long-range dispersion. Nothing relaxes, so it's more than a desorption energy.", "eV": {"r²SCAN": 8.12, "r²SCAN+rVV10": 8.53, "PBEsol": 9.78, "RPBE": 7.42}, "the_methods": "agree that it costs energy", "spread_eV": 2.37, "spread_%_of_r²SCAN's": 29.1, "moments_in_r²SCAN_μB": {"free Ru": 4, "the slab that is left": 1.81}, "note": "The slab that is left has 0.0 μB in PBEsol and 0.0 μB in RPBE."}, "trials_in_r²SCAN": [{"kick_eV": 8.314, "outcome": "the Ru turned back", "after_fs": 258, "steps_calculated": 90, "highest_rise_Å": 3.37, "gained_by_changes_of_spin_state_eV": 0.1, "drift_of_the_total_energy_%_of_the_kick": -0.6}, {"kick_eV": 8.771, "outcome": "Ru leaves", "after_fs": 233, "steps_calculated": 81, "highest_rise_Å": 4.12, "kinetic_energy_along_the_normal_eV": 0.22, "binding_that_remains_eV": 0.27, "spare_eV": 0.02, "gained_by_changes_of_spin_state_eV": 0.11, "drift_of_the_total_energy_%_of_the_kick": -0.8}, {"kick_eV": 11.66, "outcome": "Ru leaves", "after_fs": 134, "steps_calculated": 52, "highest_rise_Å": 4.44, "kinetic_energy_along_the_normal_eV": 3.44, "binding_that_remains_eV": 0.21, "spare_eV": 3.29, "gained_by_changes_of_spin_state_eV": 0.11, "drift_of_the_total_energy_%_of_the_kick": -0.5}], "least_energy_of_a_particle_that_could_give_the_kick": {"about": "By the kinematics of one elastic head-on collision, from the r²SCAN threshold. They hold only for one direct hit from behind the atom, as by an electron that has crossed a thin foil, and aren't thresholds for a plasma's ions.", "an_ion_eV": {"He": 58.3, "Ne": 15.4, "Ar": 10.5, "Kr": 8.62, "Xe": 8.69}, "an_electron_keV": 303.0}, "tests_of_the_method": {"The frozen removal energy in r²SCAN on a shifted 3×4 mesh": {"eV": 8.12, "difference_eV": 0.0, "difference_%": 0.0}}, "structure": {"about": "In Å, with atoms counted from 0.", "cell": [[10.788, 0.0, 0.0], [0.0, 8.504, 0.0], [0.0, 0.0, 22.7]], "symbols": ["Ru", "Ru", "Ru", "Ru", "Ru", "Ru", "Ru", "Ru", "Ru", "Ru", "Ru", "Ru", "Ru", "Ru", "Ru", "Ru", "Ru", "Ru", "Ru", "Ru", "Ru", "Ru", "Ru", "Ru", "Ru", "Ru", "Ru", "Ru", "Ru", "Ru", "Ru", "Ru", "Ru", "Ru", "Ru", "Ru", "Ru", "Ru", "Ru", "Ru", "O", "O", "Ru", "Ru", "Ru", "Ru", "Ru", "Ru", "Ru", "Ru", "Ru", "Ru", "Ru", "Ru", "Ru", "Ru", "Ru", "Ru", "Ru", "Ru", "Ru", "Ru", "Ru", "Ru", "Ru", "Ru", "O", "O"], "positions": [[2.697, 1.063, 2.0], [2.697, 5.315, 2.0], [5.394, 1.063, 2.0], [5.394, 5.315, 2.0], [8.091, 1.063, 2.0], [8.091, 5.315, 2.0], [0.0, 1.063, 2.0], [0.0, 5.315, 2.0], [4.045, 3.189, 2.779], [4.045, 7.441, 2.779], [6.742, 3.189, 2.779], [6.742, 7.441, 2.779], [9.44, 3.189, 2.779], [9.44, 7.441, 2.779], [1.348, 3.189, 2.779], [1.348, 7.441, 2.779], [4.044, 1.067, 4.269], [4.047, 5.311, 4.289], [6.742, 1.06, 4.271], [6.741, 5.32, 4.289], [5.394, 3.18, 5.059], [5.391, 7.447, 5.06], [8.088, 3.186, 5.058], [8.092, 7.451, 5.059], [5.394, 1.062, 6.685], [5.394, 5.316, 6.663], [8.091, 1.061, 6.684], [8.091, 5.312, 6.664], [6.743, 3.211, 7.367], [6.743, 7.462, 7.462], [9.44, 3.169, 7.466], [9.439, 7.419, 7.368], [6.743, 1.148, 8.959], [6.743, 5.336, 8.982], [9.439, 0.981, 8.961], [9.438, 5.294, 8.983], [8.202, 3.215, 9.726], [7.985, 7.413, 9.719], [-0.107, 3.217, 9.723], [0.112, 7.418, 9.722], [-1.35, 8.389, 10.682], [6.746, 2.238, 10.682], [9.438, 1.067, 4.269], [9.441, 5.311, 4.289], [12.136, 1.06, 4.27], [12.135, 5.32, 4.289], [10.788, 3.18, 5.059], [10.785, 7.447, 5.06], [13.482, 3.186, 5.058], [13.486, 7.451, 5.059], [10.788, 1.062, 6.685], [10.788, 5.316, 6.663], [13.485, 1.061, 6.684], [13.485, 5.312, 6.664], [12.137, 3.211, 7.367], [12.137, 7.462, 7.462], [14.835, 3.169, 7.466], [14.833, 7.419, 7.368], [12.137, 1.148, 8.959], [12.137, 5.335, 8.982], [14.833, 0.981, 8.961], [14.833, 5.294, 8.983], [13.596, 3.215, 9.726], [13.379, 7.413, 9.719], [5.287, 3.217, 9.723], [5.506, 7.418, 9.722], [4.044, 8.389, 10.682], [1.352, 2.238, 10.682]], "held_atoms": [0, 1, 2, 3, 4, 5, 6, 7, 8, 9, 10, 11, 12, 13, 14, 15], "kicked_atoms": [36], "direction_of_the_kick": [0, 0, 1], "moves_of_over_0.2_Å_by_the_end_of_the_trial_at_8.771_eV": {"Ru 36": [0.23, -0.11, 4.12], "O 41": [-0.59, -0.17, 0.18]}}, "run_times": ["r²SCAN relaxation in VASP (68 atoms): 1,923 s on 32 vCPUs (Intel Xeon).", "single point in VASP (r²SCAN), 6 runs (67 to 68 atoms): 226 to 1,591 s each on 32 vCPUs (AMD EPYC, Intel Xeon).", "single points of a free atom or molecule in VASP, in several spin states (r²SCAN) (1 atoms): 631 s on 16 vCPUs (AMD EPYC).", "a leg of a r²SCAN trajectory in VASP, 18 runs (68 atoms): 3,643 to 22,037 s each on 32 vCPUs (AMD EPYC, Intel Xeon).", "single points in VASP (r²SCAN, r²SCAN+rVV10, PBEsol, RPBE), 2 runs (67 to 68 atoms): 507 to 1,281 s each on 32 vCPUs (AMD EPYC).", "single points of a free atom or molecule in VASP, in several spin states (r²SCAN, r²SCAN+rVV10, PBEsol, RPBE) (1 atoms): 620 s on 16 vCPUs (AMD EPYC).", "r²SCAN single point in VASP, with Bader's charges by critic2 (68 atoms): 392 s on 32 vCPUs (AMD EPYC)."]}